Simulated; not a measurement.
{"formula": "Y2Si2O7", "space_group": "P2_1/c", "property": "point defect", "of": {"defect": "Mg on Y's site"}, "method": {"name": "DD-RSH-CAM supercell at one k-point, with the atoms held where r²SCAN left them after a search in PBEsol, and corrected for its size", "program": "VASP 6.6.1, with our DFT code for the band gap and the permittivities, and pydefect 0.10.1 for the correction", "known_error": "Four deep acceptors' levels were 0.4 to 1.2 eV deeper than measured."}, "notes": ["Charges from +1 to −1 were calculated, in a supercell of 88 atoms whose images lie 10.4 Å apart. There, at one mean-value k-point, away from Γ, VASP relaxed eight defect structures with PBEsol, and then, with r²SCAN, the best at each charge that the defect held. A relaxation stops, often at its first step in the second functional, once it is predicted to gain under 4 meV more in the first or 8 meV in the second, and that gain is counted. One that runs out of steps may have up to 50 meV left. The size correction (after Kumagai and Oba) uses a static permittivity of 8.5 to 10.3 by axis.", "VASP then ran DD-RSH-CAM on four of the defect's structures and on the perfect cell, with the atoms held. Those are the states that were stable in r²SCAN or might become so, and the hybrid hasn't tested any other charge. The valence-band top is the perfect cell's highest level, moved by r²SCAN's step from its k-point to the true top, and the gap of 8.7 eV is DD-RSH-CAM's by our DFT code. DD-RSH-CAM's share of exact exchange falls from 100% at short range to 32% at long range, which is the inverse of the crystal's electronic permittivity, and is half way between at 0.3 Å.", "This Mg has no valence electron left to give once the defect's charge is −1, so at +1 the further holes are on the host's atoms, some of which may have formed a new bond. Only the nearest neighbours are listed, so longer bonds may be left out.", "The remaining notes are on the crystal's structure and ground state.", "The gap in r²SCAN is typically 20 to 30% too narrow, by our tests."], "caution": "Some of these results are doubtful; see the notes after them.", "structure": {"cell": {"a": 4.701, "b": 10.852, "c": 5.595, "beta": 96.09}, "sites": [["Y", "4e", 0.388, 0.1507, 0.5927], ["Si", "4e", 0.1405, 0.6118, 0.3566], ["O", "2a", 0, 0, 0], ["O", "4e", 0.1178, 0.2019, 0.2512], ["O", "4e", 0.2946, 0.5513, 0.135], ["O", "4e", 0.3771, 0.6823, 0.5399]], "relaxed_in": "r²SCAN", "starting_structure": "a calculated one from the Materials Project"}, "values": {"host_band_gap_eV": 8.74, "stable_charges": [1, 0, -1], "further_charges_may_be_stable": true, "transition_levels": [{"charges": "+1/0", "above_valence_band_eV": 0.11, "below_conduction_band_eV": 8.63}, {"charges": "0/-1", "above_valence_band_eV": 2.49, "below_conduction_band_eV": 6.25}]}, "ground_state": {"method": "r²SCAN", "program": "our DFT code", "energy_above_hull_meV_per_atom": 0, "magnetic_order": "none"}, "notes_on_the_results": {"notes": ["As the Fermi level rises through the gap, the defect's charge goes from +1 to 0, then −1. (+1/0) lies 0.11 eV above the valence-band top and 8.63 eV below the conduction-band bottom. (0/−1) lies 2.49 eV above the valence-band top and 6.25 eV below the conduction-band bottom.", "Counting from the valence-band top, the study from r²SCAN's energies, in HSE06's gap of 6.7 eV, has (0/−1) at 1.70 eV. That puts (0/−1) 5.03 eV below HSE06's conduction-band bottom. That study's energy at a charge of 0 isn't plain r²SCAN's, whose self-interaction tends to spread a carrier. The trapped hole's energy is taken from its orbital, as calculated in the same structure without that carrier.", "At a charge of −1, it has 6 O at 2.13 to 2.27 Å, where Y had 6 O at 2.25 to 2.33 Å. At a charge of 0, with one unpaired electron and 85% of the atoms' spin on one O, it has 6 O at 2.06 to 2.25 Å, where Y had 6 O at 2.25 to 2.33 Å. At a charge of +1, it has 5 O at 1.98 to 2.44 Å, where Y had 6 O at 2.25 to 2.33 Å (of which 1 O is now 2.85 Å away), and lies 0.3 Å off the site, and one O atom has moved 1.8 Å off its site.", "At a charge of +1, DD-RSH-CAM leaves a force of 2.3 eV/Å, net of any in the perfect cell, on an atom, so that state might gain up to some tenths of an eV by relaxing. With self-interaction taken out, the study in r²SCAN traps a hole 1.70 eV from the valence-band top, at a charge of 0. Methods can differ by half an eV or more on such a carrier, even on one structure.", "No starting structure put a second hole into the first one's distortion, so a state with two may lie lower than any here, which would deepen its level or add one.", "The level (+1/0) lies so near the valence-band top that the charge +1 may not be stable. In the study in r²SCAN, the last hole at a charge of +1 is bound hardly more deeply, if at all, than one that traps itself in the perfect crystal, which gains 0.80 eV with its self-interaction avoided. So it may belong or pass to the host, and that charge may not be stable. In our tests on nine oxides of Zn, Cd or main-group metals, DD-RSH-CAM's gap was always wider than the measured one, by 0.7 eV on average. So this gap may be too wide, and levels may lie nearer one edge or both than is given.", "Another form of this crystal is 1 meV per atom lower, so this one may be unstable to a distortion that this supercell can't hold."]}, "run_times": {"this_property": ["Our DFT code, r²SCAN DFPT permittivity and Born charges with their ground state (22 atoms, 40 k-points, further k-points of its own for the field's response): 23 s on 4 vCPUs (AMD EPYC 9R45).", "Our DFT code, RPA@r²SCAN dielectric matrix at one q-point with its ground state (22 atoms, 3 k-points, 1,184 empty bands, 150 eV screening cutoff): 22 s on 16 vCPUs (AMD EPYC).", "Our DFT code, DD-RSH-CAM single point (22 atoms, 20 k-points): 45 s on 16 vCPUs (AMD EPYC).", "Our DFT code, DD-RSH-CAM's screened stand-in single point with band energies (22 atoms, 20 k-points, bands at 3 k-points): 97 s on 16 vCPUs (AMD EPYC).", "Our DFT code, r²SCAN single point (22 atoms, 40 k-points): 12 s on 4 vCPUs (Intel Xeon 6975P-C).", "Our DFT code, HSE06 single point with band energies (22 atoms, 20 k-points, bands at 3 k-points): 71 s on 16 vCPUs (AMD EPYC).", "Our DFT code, r²SCAN single point with band energies (22 atoms, 72 k-points, bands at 4 k-points): 15 s on 4 vCPUs (AMD EPYC).", "Our DFT code, r²SCAN DFPT Γ-point phonons, permittivity and Born charges with their ground state (22 atoms, 40 k-points, further k-points of its own for the field's response): 2.4 min on 4 vCPUs (Intel Xeon 6975P-C).", "pydefect, finite-size charge corrections, 18 runs: 2 to 4 s each on 4 vCPUs (AMD EPYC), summing to 54 s.", "Its runs, timed or not, include those on the perfect crystal, and the semilocal search for the defect's structures."]}}